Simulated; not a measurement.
{"formula": "C32H28MnO10", "space_group": "P-1", "property": "band gap", "method": {"name": "HSE06, without phonons or spin–orbit coupling", "program": "dft", "known_error": "In our tests on eight chalcogenides of divalent manganese, HSE06 missed the measured gap by 0.3 eV on average, and was about 1 eV too narrow in the one oxide."}, "notes": ["Whether the gap is direct is judged in the zone of the magnetic cell, which is twice as large as the crystal's primitive cell and folds its bands.", "Excitations within a partly filled d shell can absorb light far below this gap.", "The remaining notes are on the crystal's structure and ground state.", "r²SCAN+rVV10 can choose the wrong magnetic order, or give one to a crystal that really has none."], "structure": {"cell": {"a": 4.534, "b": 11.43, "c": 13.366, "alpha": 90.19, "beta": 96.56, "gamma": 99.38}, "sites": [["Mn", "1a", 0, 0, 0], ["H", "2i", -0.033, 0.558, 0.9075], ["H", "2i", 0.0053, 0.0622, 0.7347], ["H", "2i", 0.1532, 0.7985, 0.3962], ["H", "2i", 0.1092, 0.6933, 0.9788], ["H", "2i", 0.1763, 0.5187, 0.7628], ["H", "2i", 0.2472, 0.1781, 0.1318], ["H", "2i", 0.2343, 0.6802, 0.1576], ["H", "2i", 0.2978, 0.2376, 0.494], ["H", "2i", 0.3461, 0.6317, 0.9031], ["H", "2i", 0.2831, 0.0514, 0.4224], ["H", "2i", 0.381, 0.8453, 0.5898], ["H", "2i", 0.3979, 0.5386, 0.284], ["H", "2i", 0.4898, 0.109, 0.0937], ["H", "2i", 0.4923, 0.9679, 0.6763], ["C", "2i", 0.0101, 0.325, 0.2654], ["C", "2i", 0.0459, 0.5347, 0.6032], ["C", "2i", 0.0492, 0.2274, 0.6559], ["C", "2i", 0.0829, 0.5735, 0.706], ["C", "2i", 0.0796, 0.3914, 0.4713], ["C", "2i", 0.1161, 0.4247, 0.5741], ["C", "2i", 0.115, 0.6441, 0.9095], ["C", "2i", 0.1356, 0.1495, 0.7285], ["C", "2i", 0.1556, 0.2561, 0.3387], ["C", "2i", 0.1845, 0.2883, 0.4383], ["C", "2i", 0.2148, 0.3416, 0.6506], ["C", "2i", 0.3931, 0.1827, 0.7966], ["C", "2i", 0.4272, 0.0969, 0.3691], ["C", "2i", 0.4394, 0.7044, 0.2086], ["C", "2i", 0.47, 0.3742, 0.7201], ["C", "2i", 0.4907, 0.0966, 0.8716], ["O", "2i", -0.0111, 0.2837, 0.1694], ["O", "2i", 0.2461, 0.8811, 0.0838], ["O", "2i", 0.2604, 0.1631, 0.3002], ["O", "2i", 0.3163, 0.1487, 0.0719], ["O", "2i", 0.3027, 0.0032, 0.8844]], "relaxed_in": "r²SCAN+rVV10", "starting_structure": "a measured one from the Crystallography Open Database"}, "values": {"band_gap_eV": 2.71, "gap_type": "direct", "least_direct_gap_eV": 2.71}, "ground_state": {"method": "r²SCAN+rVV10", "program": "dft", "energy_above_hull_meV_per_atom": 194, "band_gap_eV": 1.46, "magnetic_order": "antiferromagnetic"}, "notes_on_the_results": {"notes": ["The remaining notes are on the crystal's structure and ground state.", "Its volume ends 5% smaller than in the measured structure from which it began. The calculation leaves out thermal and zero-point expansion."]}, "run_times": {"this_property": ["HSE06 single point with band energies (142 atoms, 4 k-points, bands at 7 k-points, spin-polarised): 4.5 min on 32 vCPUs (AMD EPYC)."]}}